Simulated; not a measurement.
{"step": "H in the O vacancy + H on a nearby anion → the vacancy + H₂, in a cell of charge +2", "site": "a vacancy of O", "place": "0.4 Å into the amorphous Al₂O₃ from interface 1, amorphous In₃GaZn₂O₈ under amorphous Al₂O₃", "stack": "amorphous Al₂O₃ on amorphous In₃GaZn₂O₈", "series": ["the reactions of one O vacancy (at O134, a vacancy of O) in a stack of amorphous Al₂O₃ on amorphous In₃GaZn₂O₈, by the reagent", "the step H in the O vacancy + H on a nearby anion → the vacancy + H₂, in a cell of charge +2, at the O vacancy of amorphous Al₂O₃ in a stack of amorphous Al₂O₃ on amorphous In₃GaZn₂O₈, by its depth at interface 1, amorphous In₃GaZn₂O₈ under amorphous Al₂O₃", "H in the O vacancy + H on a nearby anion → the vacancy + H₂, in a cell of charge +2, at the vacancy that O134 leaves in a stack of amorphous Al₂O₃ on amorphous InGa₃Zn₂O₈, and in stacks made from the same glass, by the channel's share of In among In and Ga"], "model": "The clean cell has 270 atoms and is 11.0 × 11.0 Å in the plane. It repeats 15 Å of amorphous In₃GaZn₂O₈ and 12 Å of amorphous Al₂O₃, with no vacuum. The periodic stack has 15 Å of amorphous In₃GaZn₂O₈ and 12 Å of amorphous Al₂O₃, with two abrupt interfaces and no hydrogen. Both glasses were melted and quenched together, with walls to keep their cations from mixing, on the learned potential NEP89, and then annealed on the learned potential PET-MAD, while a restraint kept the layers from polarising along the normal. This one was chosen from 8 that r²SCAN relaxed, by their energies, gaps, built-in fields and odd coordinations. It was quenched as InGaZnO₄, and In then replaced half of the Ga, evenly in depth and on the sites with more neighbours. r²SCAN aged it by keeping whichever of 882 local disturbances lowered it, and relaxed its atoms and its period at a fixed area. The glass rearranged on that replacement, with atoms moving by up to 2.1 Å, so a site may have other neighbours than in the InGaZnO₄ stack. It is one model of many possible local structures.", "method": "Plane-wave PAW DFT in our DFT code, with waves that fade out about a cutoff of 510 eV and end at 561, the one k-point (¼, ¼, ¼) and 0.01 eV of Gaussian smearing. A model of springs sketched routes for this step, with its possible partners and the sides from which they meet. A learned potential followed those, and proposed 4 routes. The meta-GGA r²SCAN took a single point at each one's top, and relaxed the ends of the lowest 3, with all atoms free in a fixed lattice. It ran a climbing-image nudged elastic band of five inner images on 1 of them. The screened hybrid HSE06 then relaxed that route's ends and band again. The values in the double range-separated hybrid HISS are single points on HSE06's structures. A charge's periodic images are removed by this study's own solution of Komsa and Pasquarello's model for layered dielectrics. A band edge is the bulk's in the same functional, lined up by the potential in its layer. Every functional's start, top and end were solved with a search for lower electronic states. This is one step at one site of one model, and another mechanism can be lower. The energies have no vibrations, tunnelling or temperature.", "known_errors": "Against 10 measured activation energies of H₂'s reaction with dangling bonds and of the H's loss, with zero-point terms, HSE06 was 0.35 eV off on average (16% of their size). That missed our marks, but beat predicting no change between like cases. The others' mean misses were: HISS 0.36 eV (17%), r²SCAN 0.39 eV (18%). At the Si and Ge of a channel, its barriers counted from H₂ in the gas were on average 0.33 eV too low (21%), and its energies to free an H atom 0.48 eV too high (18%). Some of the measured barriers count from H₂ dissolved in the oxide, which could move that first error by 0.1 eV (6%) either way. Those are all in Si, SiGe, SiC or SiO₂, and no other material's, passivant's or step's energy was checked. In 162 cases drawn at random, a wider search from another seed found a top over 0.1 eV lower in r²SCAN for 11, by up to 1.05 eV (65% of its barrier). In 124 cases, VASP's r²SCAN barrier on the same structures differed by 0.01 eV on average (0.9%).", "notes": ["In HSE06 and r²SCAN an atom over 5 Å away moves by over 0.4 Å between the ends, so the energies may include a change in the stack itself.", "The two paths differ in whether In31–O218, O97–Al187, Ga18–O129 and Al170–O222 change, so some of the functionals' spread may come from that."], "conventions": "The reaction energy is the end's less the start's. Each is this route's own local minimum, with the reactants or the products side by side, and their lowest form can lie well under it. Atoms keep their numbers in the clean stack, but for added ones and the site's own H, which follow those, and z runs across the layers. Each near atom is given in one periodic image, so a bond may cross the cell's edge. An IAO charge is an atom's charge in our DFT code's intrinsic atomic orbitals. This thin cell's gap is wider than the bulk's, so it can hold a carrier on atoms that it would leave in a thick layer.", "bonds_in_HSE06": {"broken": ["Ga11–O264", "In31–O218", "In40–O105", "Zn44–O104", "Zn47–O240", "Zn59–O138", "O112–H272", "Al149–H271", "Al165–O222"], "formed": ["Ga18–O129", "In31–O112", "Zn44–O264", "Zn47–O268", "O98–Al182", "O105–Al153", "Al149–O246", "H271–H272"]}, "barrier_eV": {"HSE06": 1.14, "HISS": 1.3, "r²SCAN": 0.96}, "reverse_barrier_eV": {"HSE06": 1.25, "HISS": 1.27, "r²SCAN": 1.32}, "agreement_of_the_functionals": {"spread_of_the_barrier": "0.34 eV, or 30% of HSE06's barrier", "all_give_the_reaction_energy_one_sign": false}, "paths": {"HSE06": {"distance_along_it_angstrom": [0.0, 1.17, 2.39, 3.61, 5.13, 6.65, 8.21], "uncorrected_energy_eV": [0.0, 0.38, 0.53, 1.17, 0.5, -0.02, -0.17], "lengths_angstrom": {"Ga11–O264": [2.25, 2.17, 2.15, 2.13, 2.23, 2.29, 2.81], "Ga18–O129": [2.5, 2.42, 2.22, 2.16, 2.14, 2.12, 2.11], "In31–O112": [3.15, 3.05, 2.8, 2.4, 2.2, 2.18, 2.18], "In31–O218": [2.14, 2.14, 2.2, 2.43, 2.62, 2.6, 2.55], "In40–O105": [2.21, 2.2, 2.28, 2.32, 2.38, 3.53, 3.56], "Zn44–O104": [2.12, 2.12, 2.15, 2.11, 2.15, 2.21, 2.7], "Zn44–O264": [2.65, 2.62, 2.56, 2.68, 2.65, 2.53, 2.05], "Zn47–O240": [2.18, 2.19, 2.18, 2.19, 2.22, 2.23, 3.03], "Zn47–O268": [3.19, 3.23, 3.23, 3.25, 3.17, 3.05, 2.12], "Zn59–O138": [2.23, 2.21, 2.3, 2.64, 2.85, 2.87, 2.92], "O98–Al182": [2.6, 3.09, 3.18, 2.98, 2.51, 2.34, 2.15], "O105–Al153": [3.19, 3.32, 3.29, 3.26, 3.26, 1.97, 1.95], "O112–H272": [0.99, 0.98, 0.98, 1.29, 2.36, 2.37, 2.36], "Al149–O246": [3.15, 2.69, 1.84, 1.8, 1.79, 1.78, 1.78], "Al149–H271": [1.63, 1.73, 2.63, 2.89, 2.66, 2.67, 2.75], "Al165–O222": [2.15, 2.2, 2.2, 2.2, 2.19, 2.21, 2.47], "Al179–H271": [2.46, 2.78, 2.59, 2.6, 2.71, 2.7, 2.67], "Al182–H271": [2.56, 1.77, 1.64, 1.86, 2.64, 2.75, 2.8], "H271–H272": [2.58, 2.46, 1.88, 0.98, 0.75, 0.75, 0.75]}}, "r²SCAN": {"distance_along_it_angstrom": [0.0, 1.24, 2.26, 3.57, 5.01, 6.53, 8.0], "uncorrected_energy_eV": [0.0, 0.41, 0.46, 0.99, 0.34, -0.24, -0.43], "lengths_angstrom": {"Ga11–O264": [2.29, 2.2, 2.18, 2.14, 2.23, 2.39, 2.82], "In31–O112": [3.08, 2.96, 2.75, 2.39, 2.21, 2.19, 2.19], "In40–O105": [2.23, 2.23, 2.3, 2.36, 2.43, 3.54, 3.56], "Zn44–O104": [2.15, 2.14, 2.17, 2.12, 2.15, 2.29, 2.61], "Zn44–O264": [2.56, 2.53, 2.49, 2.63, 2.6, 2.37, 2.05], "Zn47–O240": [2.19, 2.2, 2.2, 2.2, 2.24, 2.3, 3.06], "Zn47–O268": [3.19, 3.23, 3.21, 3.23, 3.16, 2.97, 2.11], "Zn59–O138": [2.24, 2.21, 2.29, 2.64, 2.86, 2.87, 2.96], "O97–Al187": [2.03, 2.07, 2.08, 2.06, 2.06, 2.18, 2.44], "O98–Al182": [2.66, 3.14, 3.19, 3.01, 2.57, 2.39, 2.18], "O105–Al153": [3.12, 3.25, 3.23, 3.17, 3.15, 1.95, 1.94], "O112–H272": [0.99, 0.99, 0.98, 1.28, 2.33, 2.35, 2.37], "Al149–O246": [3.15, 2.54, 1.84, 1.8, 1.79, 1.78, 1.78], "Al149–H271": [1.63, 1.79, 2.64, 2.89, 2.67, 2.69, 2.74], "Al165–O222": [2.18, 2.28, 2.31, 2.28, 2.32, 2.53, 2.76], "Al170–O222": [2.68, 2.61, 2.58, 2.61, 2.58, 2.4, 2.2], "Al179–H271": [2.46, 2.79, 2.58, 2.6, 2.69, 2.67, 2.7], "Al182–H271": [2.49, 1.75, 1.63, 1.84, 2.6, 2.7, 2.79], "H271–H272": [2.56, 2.39, 2.01, 0.99, 0.75, 0.75, 0.75]}}}, "hydrogen's_vibrations_in_r²SCAN": {"moving_atoms_with_all_others_held": ["H271", "H272"], "harmonic_modes_per_cm": {"start": [701, 815, 916, 1129, 1730, 3087], "top": ["661i", 624, 979, 1366, 1468, 1685], "end": [271, 394, 453, 515, 618, 4294]}, "zero_point_energy_to_add_eV": {"barrier": {"H": -0.14, "D": -0.099}, "reverse_barrier": {"H": -0.026, "D": -0.019}, "reaction_energy": {"H": -0.114, "D": -0.08}}}, "rates": {"about": "Estimates as (kT/h) exp(−barrier/kT), with any zero-point term above, and with no entropy or tunnelling. They are for atoms that already lie as at that end, so the supply of a reactant isn't in them. A barrier under 0.15 eV has none, nor has a path with no top between its ends, or an end that is held or that lies over a dip. The isotope ratio is from the harmonic partition functions of the modes above. An error of 0.1 eV is a factor of 18 at 125 °C, and of 6 at 400 °C.", "forward at 125 °C": {"log10_per_second": {"HSE06": 0.3, "HISS": -1.8, "r²SCAN": 2.5}, "spread_in_decades": 4.3, "rate_over_that_with_D_for_every_moving_H": 3.5}, "forward at 400 °C": {"log10_per_second": {"HSE06": 5.7, "HISS": 4.5, "r²SCAN": 7.0}, "spread_in_decades": 2.5, "rate_over_that_with_D_for_every_moving_H": 2.3}, "reverse at 125 °C": {"log10_per_second": {"HSE06": -2.6, "HISS": -2.8, "r²SCAN": -3.5}, "spread_in_decades": 0.9, "rate_over_that_with_D_for_every_moving_H": 2.3}, "reverse at 400 °C": {"log10_per_second": {"HSE06": 4.0, "HISS": 3.8, "r²SCAN": 3.5}, "spread_in_decades": 0.5, "rate_over_that_with_D_for_every_moving_H": 2.1}}, "electrons_in_HSE06": {"gap of amorphous In₃GaZn₂O₈, eV": 2.26, "start": {"iao_charges": {"H271": -0.26, "H272": 0.37, "Al149": 1.16, "Al182": 1.37, "Al179": 1.31, "O112": -0.92}}, "top": {"iao_charges": {"H271": -0.22, "H272": 0.25, "Al149": 1.26, "Al182": 1.26, "Al179": 1.3, "O112": -0.94}}, "end": {"iao_charges": {"H271": 0.01, "H272": 0.06, "Al149": 1.28, "Al182": 1.36, "Al179": 1.27, "O112": -1.02}}}, "ends_in_HSE06": {"start": [{"atom": "H271", "bonds_angstrom": {"Al149": 1.633}}, {"atom": "H272", "bonds_angstrom": {"O112": 0.986}}, {"atom": "Al149", "bonds_angstrom": {"H271": 1.633, "O105": 1.728, "O204": 1.752, "O130": 1.768}, "bond_angles_degrees": [91.1, 107.2, 113.2, 113.6, 114.5, 114.8]}, {"atom": "Al182", "bonds_angstrom": {"O210": 1.761, "O113": 1.788, "O62": 1.842, "O115": 1.905}, "bond_angles_degrees": [81.5, 94.7, 108.2, 111.6, 125.8, 139.4]}, {"atom": "Al179", "bonds_angstrom": {"O216": 1.766, "O112": 1.782, "O106": 1.797, "O62": 1.805}, "bond_angles_degrees": [89.9, 103.0, 106.6, 111.9, 112.7, 131.8]}, {"atom": "O112", "bonds_angstrom": {"H272": 0.986, "Al179": 1.782, "Zn59": 2.023}, "bond_angles_degrees": [102.8, 112.5, 123.9]}], "end": [{"atom": "H271", "bonds_angstrom": {"H272": 0.748}}, {"atom": "H272", "bonds_angstrom": {"H271": 0.748}}, {"atom": "Al149", "bonds_angstrom": {"O204": 1.7, "O105": 1.708, "O130": 1.75, "O246": 1.782}, "bond_angles_degrees": [99.1, 102.2, 107.2, 112.2, 113.9, 120.7]}, {"atom": "Al182", "bonds_angstrom": {"O210": 1.759, "O113": 1.821, "O62": 1.844, "O115": 1.907, "O98": 2.154}}, {"atom": "Al179", "bonds_angstrom": {"O112": 1.74, "O216": 1.789, "O106": 1.79, "O62": 1.797}, "bond_angles_degrees": [92.2, 98.5, 105.8, 116.4, 116.6, 124.7]}, {"atom": "O112", "bonds_angstrom": {"Al179": 1.74, "Zn59": 1.922, "In31": 2.182}, "bond_angles_degrees": [111.6, 119.0, 128.2]}]}, "near_atoms_in_HSE06_angstrom": {"start": {"H272": [-0.17, -0.18, -1.08], "H271": [0.53, -0.63, 1.36], "O112": [-1.15, -0.08, -0.99], "Al179": [-1.77, -0.78, 0.52], "O62": [-1.73, 0.61, 1.66], "Al182": [-0.35, 1.47, 2.53], "Zn59": [-1.44, 1.84, -1.55], "O130": [1.4, -0.84, -1.23], "O84": [-0.41, 2.76, -0.15], "In31": [0.6, -2.46, -2.09], "O106": [-1.29, -2.5, 0.71], "O105": [2.73, 0.69, 0.22], "Al149": [1.89, -0.79, 0.47], "O113": [1.19, 2.29, 2.15], "O210": [-0.13, 0.19, 3.73], "O216": [-3.47, -1.28, 0.39], "O204": [2.93, -2.11, 0.97], "In40": [3.22, -1.9], "Al171": [0.8, -1.36, 3.66], "O82": [2.62, -0.66, 3.22], "O115": [-0.89, 3.25, 2.9], "Al192": [-3.29, 0.84, 2.66], "O229": [1.37, -2.88, 2.91], "Ga11": [-3.06, -3.19, 0.47], "Al154": [-1.74, -0.55, 4.35], "Ga8": [2.91, -3.61, -0.07], "O138": [-2.88, 3.47, -1.0], "Al146": [0.81, 4.01, 2.59], "O246": [4.71, -0.84, -0.91], "Al172": [3.21, -2.34, 2.77], "O98": [-2.37, 1.41, 4.18], "O218": [1.76, -3.69, -3.41], "Al153": [4.33, 0.2, 2.95], "Zn47": [-5.27, -0.64, 0.63], "Al157": [-2.53, 3.25, 3.76], "O240": [4.99, -1.46, 2.51], "Ga18": [4.82, -2.14, -2.21], "O268": [5.35, 2.5, 0.23], "O264": [-2.57, -5.32, 0.99], "Zn44": [-3.46, 5.26, -1.47], "O104": [-3.07, 5.06, -3.54], "O129": [5.16, -3.98, -3.87], "Al165": [-0.22, -0.86, 9.23], "O222": [0.74, 0.9, 9.99]}, "top, those over 0.1 Å from the start": {"H272": [0.0, 0.0, 0.0], "H271": [0.49, 0.15, 0.83], "O112": [-0.85, -0.34, -0.91], "Al179": [-1.87, -0.88, 0.46], "O62": [-1.88, 0.58, 1.5], "Al182": [-0.26, 1.3, 2.09], "Zn59": [-1.27, 1.54, -1.57], "O130": [1.94, -1.05, -1.43], "O84": [-0.44, 2.63, -0.16], "In31": [-2.16, -1.9], "O106": [-1.36, -2.55, 0.8], "O105": [2.96, 0.72, 0.04], "Al149": [2.99, -0.98, -0.06], "O113": [1.24, 2.27, 2.03], "O210": [-0.18, 3.44], "O216": [-3.52, -1.39, 0.25], "O204": [2.96, -2.29, 1.01], "In40": [3.24, 0.44, -2.24], "O115": [-0.9, 3.17, 2.77], "Ga11": [-3.09, -3.3, 0.51], "Ga8": [2.74, -3.75, -0.09], "O138": [-2.87, 3.57, -1.03], "O246": [4.62, -1.06, -0.81], "O218": [1.72, -3.59, -3.32], "Ga18": [4.83, -2.3, -2.26], "O129": [5.13, -3.85, -3.74]}, "end, those over 0.1 Å from the start": {"H272": [0.62, -0.32, 0.64], "H271": [0.72, -0.6, 1.33], "O112": [-0.95, -0.4, -1.12], "Al179": [-1.77, -0.68, 0.39], "Al182": [-0.55, 1.45, 2.74], "Zn59": [-1.12, 1.44, -1.68], "O130": [1.96, -0.66, -1.25], "O84": [-0.46, 2.63, -0.28], "In31": [0.4, -1.92, -1.9], "O106": [-1.49, -2.41, 0.77], "O105": [3.25, 0.34, 1.11], "Al149": [3.11, -0.98, 0.03], "O113": [1.04, 2.19, 2.26], "O210": [-0.22, 0.0, 3.66], "O216": [-3.54, -0.92, 0.29], "O204": [2.99, -2.39, 0.97], "In40": [3.35, 0.37, -2.44], "Al171": [0.74, -1.51, 3.74], "O82": [2.47, -0.8, 3.39], "O115": [-1.0, 3.31, 2.86], "O229": [1.25, -2.95, 2.83], "Ga11": [-3.32, -2.8, 0.45], "Al154": [-1.8, -0.72, 4.34], "Ga8": [2.7, -3.81, -0.12], "O138": [-2.87, 3.72, -1.18], "Al146": [0.7, 3.97, 2.55], "Al172": [3.15, -2.43, 2.79], "O98": [-2.27, 1.4, 4.04], "O218": [1.8, -3.52, -3.31], "Al153": [4.19, 0.16, 2.82], "Zn47": [-5.21, 0.14, 0.29], "Al157": [-2.64, 3.28, 3.7], "O240": [4.84, -1.53, 2.63], "Ga18": [4.95, -2.29, -2.24], "O268": [5.47, 2.23, 0.16], "O264": [-2.78, -5.52, 0.89], "Zn44": [-3.7, 5.45, -0.94], "O104": [-3.01, 5.33, -3.55], "O129": [5.21, -3.79, -3.7], "Al165": [-0.32, -1.05, 9.17], "O222": [0.88, 0.88, 10.11]}}, "run_times": ["r²SCAN relaxation in our DFT code (270 atoms): 64 s on 16 vCPUs (AMD EPYC).", "r²SCAN single point with a search for lower states in our DFT code, 4 runs (270 to 271 atoms): 129 to 231 s each on 16 vCPUs (AMD EPYC, Intel Xeon).", "sketches of the reaction's routes from a model of springs: 5 s on 2 vCPUs (AMD EPYC).", "searches for saddles and their ends with a learned potential, and not DFT (271 atoms): 105 s on one shared H100.", "r²SCAN single point in our DFT code, 4 runs (271 atoms): 46 to 79 s each on 16 vCPUs (AMD EPYC).", "r²SCAN relaxation of a reaction's end in our DFT code, 6 runs (271 atoms): 174 to 259 s each on 16 vCPUs (AMD EPYC).", "r²SCAN elastic band in our DFT code (271 atoms): 1,659 s on 16 vCPUs (AMD EPYC).", "HSE06 relaxation in our DFT code (270 atoms): 32 s on one H200.", "HSE06 single point with a search for lower states in our DFT code (270 atoms): 598 s on 32 vCPUs (AMD EPYC).", "HSE06 relaxation of a reaction's end in our DFT code (271 atoms): 20 s on one H100.", "HSE06 relaxation of a reaction's end in our DFT code (271 atoms): 23 s on one H200.", "HSE06 elastic band in our DFT code (271 atoms): 115 s on one H200.", "HSE06 single point with a search for lower states in our DFT code, 3 runs (271 atoms): 36 to 41 s each on one H200.", "HISS single point with a search for lower states in our DFT code, 2 runs (271 atoms): 59 to 61 s each on one H100.", "HISS single point with a search for lower states in our DFT code (270 atoms): 909 s on 32 vCPUs (Intel Xeon).", "HISS single point with a search for lower states in our DFT code (271 atoms): 61 s on one H200.", "r²SCAN displacements of hydrogen in our DFT code, 3 runs (271 atoms): 357 to 1,082 s each on 16 vCPUs (AMD EPYC, Intel Xeon)."]}